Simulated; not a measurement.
{"formula": "RbSbS2", "space_group": "P-1", "property": "point defect", "of": {"defect": "Ba on Rb's site", "site": ["Rb", "2i", 0.1702, 0.4361, 0.3466]}, "method": {"name": "r²SCAN+rVV10 supercell at one k-point, searched from several starting structures in PBEsol, corrected for its size, and set against HSE06's band edges", "program": "VASP 6.6.1, with our DFT code for the band edges and the permittivity, and pydefect 0.10.1 for the correction"}, "notes": ["Charges from +1 to −1 were calculated, in a supercell of 48 atoms whose images lie 10.2 Å apart. There, at one mean-value k-point, away from Γ, VASP relaxed twelve defect structures with PBEsol, and then, with r²SCAN+rVV10, the best at each charge that the defect held. A relaxation stops, often at its first step in the second functional, once it is predicted to gain under 4 meV more in the first or 8 meV in the second, and that gain is counted. One that runs out of steps may have up to 50 meV left. The size correction (after Kumagai and Oba) uses a static permittivity of 6 to 46 by axis. Of two sites it is on the one that is lowest at a charge of +1, by 0.02 eV in PBEsol. Its other charges were started only there, and on another site its levels may differ.", "This Ba has its usual valence at a charge of +1, so at −1 the last electrons may be trapped on the host's atoms beside it. Only the nearest neighbours are listed, so longer bonds may be left out. HSE06 often makes so wide a gap too narrow, by a few tenths of an eV or, in the widest, by over 2 eV, so levels may lie further from one edge or both than is given, and one just inside the true gap may be missed. The edges' error also passes into the formation energies of charged states, and of those with a shallow or localised carrier.", "The remaining notes are on the crystal's structure and ground state.", "A measured crystal that otherwise matches it is reported with a distortion to a lower symmetry, which the calculated one lacks.", "The gap in r²SCAN+rVV10 is typically 20 to 30% too narrow, by our tests."], "caution": "Some of these results are doubtful; see the notes after them.", "values": {"host_band_gap_eV": 2.69, "stable_charges": null, "transition_levels": [{"charges": "+1/0", "above_valence_band_eV": null, "below_conduction_band_eV": null}], "formation_energy_with_fermi_level_at_valence_band_top_eV": {"+1": -1.16, "0": null}, "formation_energy_with_fermi_level_in_mid_gap_eV": 0.19, "growth_for_these_energies": {"favours_the_defect": "most", "chemical_potentials_from_elements_at_0_K_eV": {"Ba": -4.2, "Rb": -1.95}, "in_equilibrium_with": ["elemental Sb", "solid Rb₃SbS₃ from the Materials Project", "solid Ba₈Sb₆S₁₇ from the Materials Project"]}}, "structure": {"cell": {"a": 6.45, "b": 6.467, "c": 12.095, "alpha": 101.11, "beta": 99.47, "gamma": 103.97}, "sites": [["Rb", "2i", 0.1702, 0.4361, 0.3466], ["Rb", "2i", 0.2118, 0.8907, 0.0778], ["Sb", "2i", 0.2843, 0.9877, 0.5868], ["Sb", "2i", 0.3051, 0.4161, 0.8463], ["S", "2i", 0.2611, 0.0235, 0.8179], ["S", "2i", 0.2915, 0.3754, 0.6239], ["S", "2i", 0.3056, 0.4226, 0.0922], ["S", "2i", 0.3285, 0.983, 0.3665]], "relaxed_in": "r²SCAN+rVV10", "starting_structure": "a calculated one from the Materials Project"}, "ground_state": {"method": "r²SCAN+rVV10", "program": "our DFT code", "energy_above_hull_meV_per_atom": 0, "magnetic_order": "none"}, "notes_on_the_results": {"notes": ["Aligned by the mean electrostatic potential, HSE06's valence-band top lies 0.31 eV below r²SCAN+rVV10's, and its conduction-band bottom 0.26 eV above r²SCAN+rVV10's, whose gap is 2.13 eV with the supercell's settings. These values leave out spin–orbit coupling, which hardly changes the ground state's gap. Unless it is said below, a deep level stays put while those edges move, so its depth changes by that edge's shift.", "The level (+1/0) isn't settled: at a charge of 0, the search for a trapped electron found only one that has at most a quarter of its orbital on any one atom, and whose depth this method can't give. Such a carrier can still be a small polaron that one atom shares with its neighbours. By r²SCAN or r²SCAN+rVV10, with the self-interaction taken out, most that we examined had over two thirds of their orbital on seven atoms.", "At a charge of +1, it has 7 S at 3.19 to 3.54 Å and 3 Sb at 3.85 to 4.03 Å, where Rb had 7 S at 3.32 to 3.53 Å and 3 Sb at 3.81 to 3.97 Å. At a charge of −1, it has 7 S at 3.16 to 3.39 Å and 3 Sb at 3.89 to 4.03 Å, where Rb had 7 S at 3.32 to 3.53 Å and 3 Sb at 3.81 to 3.97 Å.", "These further numbers aren't settled. A state at a charge of 0 isn't counted, since a carrier might trap itself more deeply. If it is counted, then by r²SCAN+rVV10's own states, at +1, 0 and −1, the metastable (+1/0) lies 0.52 eV below the conduction-band bottom. At a charge of 0 the search for a trapped electron found one that is bound by 0.65 eV, but only 22% of it lies on its leading atom. The distortion that traps the electron costs 0.79 eV, so that its light would peak at 1.25 eV.", "At a charge of −1, but for the move of the conduction-band bottom to HSE06's, electrons are bound hardly more deeply than in the perfect crystal, if at all, and may lie on the host. So that charge isn't counted. Whether a charge more negative than 0 is stable isn't known, since that turns on an energy that this method can't give.", "These numbers aren't settled, and are only for information. The charges that came out stable are +1 and −1. With the Fermi level at the valence-band top, the formation energy came out at 1.47 eV or less at a charge of 0 and 2.70 eV at −1. A bound isn't a run's energy, but that of the next charge with a weakly bound carrier added. Counted from the valence-band top, the runs put the level (+1/−1) at 1.93 eV.", "With the Fermi level less than 1.16 eV above the valence-band top its energy is below zero, so it would form until it had pushed the Fermi level back.", "The remaining notes are on the crystal's structure and ground state.", "Only estimates put some other structures of this formula higher, so one may still be lower. They rest partly on a stored DFT result in our DFT code's r²SCAN, shifted by a fit to the scale of our DFT code's r²SCAN+rVV10, and partly on a structure that a learned potential relaxed, and DFT didn't."], "on_the_method": {"known_error": "Twenty donors' levels were 0.15 eV from measured ones on average, but the seven deeper than 0.1 eV were 0.4 off and the worst 1.4; formation energies were 0.5 eV off for Schottky and Frenkel pairs, nearly all in halides, and a like calculation of neutral oxygen vacancies was 0.8 eV off."}}, "run_times": {"this_property": ["Our DFT code, r²SCAN single point (16 atoms, 24 k-points): 12 s on 4 vCPUs (AMD EPYC).", "Our DFT code, r²SCAN single point (16 atoms, 100 k-points): 13 s on 16 vCPUs (AMD EPYC).", "Our DFT code, r²SCAN single point with band energies, 3 runs (16 atoms, 24 k-points): from 10 s (bands at 15 k-points) to 16 s (bands at 109 k-points) on 16 vCPUs (AMD EPYC), summing to 38 s.", "Our DFT code, HSE06 single point with band energies (16 atoms, 24 k-points, bands at 4 k-points): 2.9 min on 32 vCPUs (Intel Xeon).", "Our DFT code, r²SCAN single point with band energies (16 atoms, 50 k-points, bands at 4 k-points): 7 s on 16 vCPUs (AMD EPYC).", "Our DFT code, r²SCAN DFPT Γ-point phonons, permittivity and Born charges with their ground state (16 atoms, 40 k-points, further k-points of its own for the field's response): 43 s on 16 vCPUs (AMD EPYC).", "Our DFT code, r²SCAN DFPT Γ-point phonons with their ground state (16 atoms, 160 k-points): 4.2 min on 16 vCPUs (Intel Xeon).", "pydefect, finite-size charge corrections, 15 runs: 2 to 3 s each on 4 vCPUs (Intel Xeon), summing to 32 s.", "Its runs, timed or not, include those on the perfect crystal, and any on an element, but not those behind its hull of competing phases."]}}